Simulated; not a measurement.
{"formula": "HfRhIrGa", "space_group": "I-4m2", "property": "plasma frequency and Fermi velocity", "method": {"name": "r²SCAN", "program": "The DFT code and BoltzTraP2 26.3.1", "known_error": "In our tests on 28 metals, its plasma frequencies missed the measured ones by 13% in the median and were mostly too high, most of all in the magnets Fe and FeSn, at 1.7 and 2.6 times the measured."}, "notes": ["BoltzTraP2 interpolated the bands from 301 irreducible k-points. The sums over the Fermi surface are at 300 K, without spin–orbit coupling. The plasma frequency is Drude's, unscreened. All electrons are taken to have one mean free path λ, which isn't calculated. Correlations that make electrons heavier are left out."], "caution": "Some of these results are doubtful; see the notes after them.", "structure": {"cell": {"a": 4.204, "c": 6.988}, "sites": [["Hf", "2a", 0, 0, 0], ["Rh", "2c", 0, 0.5, 0.25], ["Ir", "2d", 0, 0.5, 0.75], ["Ga", "2b", 0, 0, 0.5]], "relaxed_in": "r²SCAN", "starting_structure": "a calculated one from the Alexandria database"}, "values": {"plasma_frequency_eV": 5.24, "rms_fermi_velocity_1e5_m_per_s": 8.84, "resistivity_times_mean_free_path_1e-16_ohm_m2": 15.9, "lowest_plasma_frequency_eV": 2.05, "highest_plasma_frequency_eV": 8.61, "resistivity_times_mean_free_path_along_best_axis_1e-16_ohm_m2": 5.93, "resistivity_times_mean_free_path_along_worst_axis_1e-16_ohm_m2": 98.7}, "ground_state": {"method": "r²SCAN", "program": "dft", "energy_above_hull_meV_per_atom": 0, "magnetic_order": "none"}, "notes_on_the_results": {"notes": ["The plasma frequency is 2.05 eV in the ab plane and 8.61 along c, with a root mean square of 5.24. On their own k-mesh, these sums have 0.21 states per eV and atom at the Fermi level.", "The resistivity times λ is 98.7 × 10⁻¹⁶ Ω m² in the ab plane and 5.93 along c, with a harmonic mean of 15.9.", "Its free electrons move almost only along one direction. Such a metal often opens a gap by a Peierls distortion, which needs a larger cell or less symmetry than the relaxation allows.", "The remaining notes are on the crystal's structure and ground state.", "The crystal's relaxation began in space group F-43m with 4 atoms in the primitive cell, and didn't keep that symmetry."]}, "run_times": {"this_property": ["r²SCAN single point with band energies, 3 runs (4 atoms, 800 k-points): from 19 s (bands at 114 k-points) to 32 s (bands at 320 k-points) on 4 vCPUs (Intel Xeon), summing to 80 s.", "BoltzTraP2, band interpolation and Boltzmann transport, 2 runs (4 atoms, 4 bands): 10 s (114 irreducible k-points) and 11 s (301 irreducible k-points) on 4 vCPUs (AMD EPYC).", "Together these used 6.7 vCPU-minutes."]}}